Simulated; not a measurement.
{"formula": "Ba2Nd2Co4O11", "space_group": "P2/m", "property": "orbital make-up of the electronic states", "method": {"name": "r²SCAN+U (U = 2.3 eV on Co), with Löwdin's projections of the states", "program": "our DFT code", "known_error": "In our tests on eleven compounds of Cr to Ni, VASP's U, which acts on other orbitals than our DFT code's, gave the d states 1 to 9 points more of the valence edge, in one made the lowest empty state another band's, and moved the d states' centre up by up to 0.4 eV and the anion's p down by up to 0.6 in the five where those were compared, while another choice of orbitals often changes a share by 10 to 60% of itself."}, "notes": ["Our DFT code projects the states on free atoms' orbitals, made orthogonal by Löwdin's method, and our own script averages over energy, so counts and shares are approximate.", "A shell's centre is the mean energy of the middle 80% of its filled states, over all its element's atoms, and its marks are the means around their 10% and 90% points. Its count includes its share of the bonds, so a formally empty shell has one too.", "What a shell has below the lowest energy that is counted, as in the 2s bands of N, O and F, is left out, so its count can be short.", "Energies are from the Fermi level, and states are counted down to −12 eV, or −17 for Ba 5p. A shell may have gaps between its marks, so its centre is a mean and needn't be a level. Weight in a distant band can pull a mark far out, and the centre too.", "The U lowers the filled states of the shell that it acts on and raises the empty ones, so these figures depend on its size.", "Densities of states are of both spins, and are converged to about 5%, except beside narrow peaks and in dips. Those at the Fermi level are averaged over about 0.1 eV, so beside a steep edge they take in its tail.", "The rest of the states lies in shells that aren't named, such as most elements' outer s, or in no orbital, as between the atoms. Most metals' empty p shells aren't projected on, so their neighbours' counts and shares take in part of that weight.", "The empty d shell of Ba is projected on for the shares, and not for the counts.", "The d shells of Ba and Nd are wide enough to take in part of the neighbours' states, so their weight in the filled states and at the Fermi level can be too high.", "These states are calculated without spin–orbit coupling, which would split Ba 5p.", "The remaining notes are on the crystal's structure and ground state.", "A real form can lie above another if it is made at high pressure or temperature. DFT can also misrank two forms, as r²SCAN puts rutile above anatase, and hcp Co above bcc.", "Nd is calculated as trivalent, with its 4f electrons held in the core, so their moment and levels are left out. Its PAW file is pslibrary's, regenerated with an added f projector that was set by agreement with VASP.", "r²SCAN+U can choose the wrong magnetic order, or give one to a crystal that really has none.", "With a U, an order of the d orbitals can distort a crystal far more than it really does."], "caution": "The crystal's structure or ground state is in some doubt; see the notes after the results.", "structure": {"cell": {"a": 7.672, "b": 3.935, "c": 7.871, "beta": 90.18}, "sites": [["Ba", "2m", 0.0002, 0, 0.7511], ["Nd", "2m", 0.4982, 0, 0.7699], ["Co", "2n", 0.2513, 0.5, 0.001], ["Co", "2n", 0.2535, 0.5, 0.4991], ["O", "1b", 0, 0.5, 0], ["O", "1e", 0.5, 0.5, 0], ["O", "1f", 0, 0.5, 0.5], ["O", "2m", 0.2691, 0, 0.9998], ["O", "2m", 0.3021, 0, 0.5011], ["O", "2n", 0.2937, 0.5, 0.7278], ["O", "2n", 0.2989, 0.5, 0.2731]], "relaxed_in": "r²SCAN+U (U = 2.3 eV on Co)", "starting_structure": "a measured one from the Crystallography Open Database"}, "values": {"filled_shells": {"Ba 5p": {"electrons_per_atom": 5.9, "centre_eV": -11.54, "lower_mark_eV": -11.8, "upper_mark_eV": -10.2}, "Nd 5d": {"electrons_per_atom": 1.2, "centre_eV": -3.64, "lower_mark_eV": -6.1, "upper_mark_eV": -1.7}, "Co 3d": {"electrons_per_atom": 7.0, "centre_eV": -4.41, "lower_mark_eV": -7.2, "upper_mark_eV": -1.2}, "O 2p": {"electrons_per_atom": 5.1, "centre_eV": -3.15, "lower_mark_eV": -5.9, "upper_mark_eV": -1.3}}, "states_at_the_fermi_level_per_eV_per_atom": 0.11, "mean_states_per_eV_per_atom_in_ranges_from_the_fermi_level": {"−1.5 to 0 eV": 0.44, "−0.3 to 0 eV": 0.094, "0 to 0.3 eV": 0.11, "0 to 1.5 eV": 0.23}, "shares_at_the_fermi_level_percent": {"O 2p": 59, "Co 3d": 34, "Nd 5d": 1, "the rest": 6}, "states_at_the_fermi_level_per_eV_per_atom_of_its_element": {"Ba 5d": 0.003, "Nd 5d": 0.009, "Co 3d": 0.17, "O 2p": 0.11}}, "ground_state": {"method": "r²SCAN+U", "program": "our DFT code", "energy_above_hull_meV_per_atom": 17, "magnetic_order_without_4f_moments": "antiferromagnetic"}, "notes_on_the_results": {"notes": ["Within 1.5 eV of the Fermi level the density of states, per eV and atom and averaged over about 0.1 eV, is highest (1.05) at −1.40 eV. Within 1.5 eV of the Fermi level it is lowest (0.043) at +0.70 eV.", "The remaining notes are on the crystal's structure and ground state.", "The crystal's structure is within 0.1 Å of space group Pmmm.", "The crystal's relaxation began in space group Pmmm with 19 atoms in the primitive cell, and didn't keep that symmetry.", "Another structure of this formula, one from the Materials Project in space group I4/mmm, lies 9 meV per atom below the crystal.", "The electrons with a U may settle in several states, and this is the lowest that a search found in this cell.", "The crystal comes out as a metal with its U, which suits insulators: a U favours moments, and an order of charges or orbitals that would open a gap can be missed."]}, "run_times": {"this_property": ["Our DFT code, r²SCAN+U single point with density of states, 2 runs (38 atoms, 135 k-points, 765-point k-mesh for the density of states, spin-polarised): 8.0 to 11 min each on 16 vCPUs (AMD EPYC).", "Of these, the runs added for the analysis of the shells (methods run: r²SCAN+U) used 2.9 vCPU-hours.", "Of these, the runs added for the analysis of the Fermi level (methods run: r²SCAN+U) used 2.1 vCPU-hours.", "A calculation may also rest on runs that weren't added for it."]}}